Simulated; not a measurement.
{"series": "A free film of tetragonal (P4₂/nmc) ZrO2 with (001) faces, 6 layers of cations thick, at its crystal's own lattice, with n × (O replaced by 2 F) on each face of the cell", "what_changes": "the number n", "about": "These values are gathered from the members' own records, and the series may have further members that aren't given here. A pair of members is compared in the methods that have both. The methods disagree on it if two put it in opposite orders, each by more than any stated margin, and it's otherwise too close to tell if one is within that margin. Signs are counted likewise. A percentage is null where the mean size is within the margin. Agreement between methods doesn't show that they're right.", "quantities": [{"quantity": "the film's energy over the compound's usual crystal, against free HF and H2O at 0 K, in meV per cation", "methods_and_checks": ["Single points, in VASP unless another code is named, on r²SCAN+rVV10 structures that the learned potential PET-MAD searched, at 0 K with static nuclei. One-shot HSE06 is HSE06's energy and levels on r²SCAN+rVV10's orbitals, without self-consistency. It hasn't been checked against measurements. A search with twice the effort, from another seed, found a lower form, by over 0.02 J/m², in 3 of 34 films with an ending or moved ions that keep their phase. The largest gain was 0.09 J/m², or 8% of their mean surface energy. The records give the forms so found, but a film with no such start may have missed as much."], "members": [{"member": "n = 1", "note": "It has left its phase, as it was cut. The bare film that its change counts from is only metastable, 0.03 J/m² over one that has left the phase, in r²SCAN+rVV10.", "r²SCAN+rVV10": 43.6, "r²SCAN": -2.7, "PBEsol": 9.3, "LDA": 3.7, "one-shot HSE06": -9.8, "HSE06": -10.5}, {"member": "n = 2", "note": "A film that we count as having left this phase is 0.38 J/m² lower in r²SCAN+rVV10. Any faces with which it leaves its phase are passed over, so its faces needn't be those that it has at other thicknesses. The bare film that its change counts from is only metastable, 0.03 J/m² over one that has left the phase, in r²SCAN+rVV10.", "r²SCAN+rVV10": -178.2, "r²SCAN": -193.7, "PBEsol": -140.1, "LDA": -225.3, "one-shot HSE06": -133.1, "HSE06": -136.5}], "agreement": {"margin": 3.0, "all methods": {"on_each_member's_sign": {"agree": 1, "disagree": 1}, "on_each_pair's_order": {"agree": 1, "disagree": 0}}, "r²SCAN against r²SCAN+rVV10": {"on_each_member's_sign": {"agree": 1, "disagree": 0, "too_close_to_tell": 1}, "on_each_pair's_order": {"agree": 1, "disagree": 0}, "mean_difference": -30.9, "mean_absolute_difference_as_percent_of_the_mean_size": 27.9, "mean_absolute_difference_in_changes_between_members_as_percent_of_their_mean_size": 13.9}, "PBEsol against r²SCAN+rVV10": {"on_each_member's_sign": {"agree": 2, "disagree": 0}, "on_each_pair's_order": {"agree": 1, "disagree": 0}, "mean_difference": 1.9, "mean_absolute_difference_as_percent_of_the_mean_size": 32.6, "mean_absolute_difference_in_changes_between_members_as_percent_of_their_mean_size": 32.6}, "LDA against r²SCAN+rVV10": {"on_each_member's_sign": {"agree": 2, "disagree": 0}, "on_each_pair's_order": {"agree": 1, "disagree": 0}, "mean_difference": -43.5, "mean_absolute_difference_as_percent_of_the_mean_size": 39.2, "mean_absolute_difference_in_changes_between_members_as_percent_of_their_mean_size": 3.2}, "one-shot HSE06 against r²SCAN+rVV10": {"on_each_member's_sign": {"agree": 1, "disagree": 1}, "on_each_pair's_order": {"agree": 1, "disagree": 0}, "mean_difference": -4.15, "mean_absolute_difference_as_percent_of_the_mean_size": 44.4, "mean_absolute_difference_in_changes_between_members_as_percent_of_their_mean_size": 44.4}, "HSE06 against r²SCAN+rVV10": {"on_each_member's_sign": {"agree": 1, "disagree": 1}, "on_each_pair's_order": {"agree": 1, "disagree": 0}, "mean_difference": -6.2, "mean_absolute_difference_as_percent_of_the_mean_size": 43.2, "mean_absolute_difference_in_changes_between_members_as_percent_of_their_mean_size": 43.2}}}, {"quantity": "the film's gap, in eV", "methods_and_checks": ["Single points, in VASP unless another code is named, on r²SCAN+rVV10 structures that the learned potential PET-MAD searched, at 0 K with static nuclei. One-shot HSE06 is HSE06's energy and levels on r²SCAN+rVV10's orbitals, without self-consistency. The crystals' ionisation energies in HSE06, one-shot or self-consistent, against 9 from photoemission on oxides and GaN: 7% off on average (our mark is 10%), and 3 are too large in size; the changes between them are 71% off (mark 50%), and 24 of 27 go the right way. This missed our marks. A search with twice the effort, from another seed, found a lower form, by over 0.02 J/m², in 3 of 34 films with an ending or moved ions that keep their phase. The largest gain was 0.09 J/m², or 8% of their mean surface energy. The records give the forms so found, but a film with no such start may have missed as much. One-shot gaps are wider than self-consistent ones by 10% in TiO2, 32% in CeO2, and within 5% of them in our other compounds that had both."], "members": [{"member": "n = 1", "note": "It has left its phase, as it was cut. The bare film that its change counts from is only metastable, 0.03 J/m² over one that has left the phase, in r²SCAN+rVV10.", "r²SCAN+rVV10": 4.46, "one-shot HSE06": 5.72, "HSE06": 5.6}, {"member": "n = 2", "note": "A film that we count as having left this phase is 0.38 J/m² lower in r²SCAN+rVV10. Any faces with which it leaves its phase are passed over, so its faces needn't be those that it has at other thicknesses. The bare film that its change counts from is only metastable, 0.03 J/m² over one that has left the phase, in r²SCAN+rVV10.", "r²SCAN+rVV10": 4.44, "one-shot HSE06": 5.75, "HSE06": 5.6}], "agreement": {"margin": 0.05, "all methods": {"on_each_member's_sign": {"agree": 2, "disagree": 0}, "on_each_pair's_order": {"agree": 0, "disagree": 0, "too_close_to_tell": 1}}, "one-shot HSE06 against r²SCAN+rVV10": {"on_each_member's_sign": {"agree": 2, "disagree": 0}, "on_each_pair's_order": {"agree": 0, "disagree": 0, "too_close_to_tell": 1}, "mean_difference": 1.28, "mean_absolute_difference_as_percent_of_the_mean_size": 28.9, "mean_absolute_difference_in_changes_between_members_as_percent_of_their_mean_size": null}, "HSE06 against r²SCAN+rVV10": {"on_each_member's_sign": {"agree": 2, "disagree": 0}, "on_each_pair's_order": {"agree": 0, "disagree": 0, "too_close_to_tell": 1}, "mean_difference": 1.15, "mean_absolute_difference_as_percent_of_the_mean_size": 25.8, "mean_absolute_difference_in_changes_between_members_as_percent_of_their_mean_size": null}}}, {"quantity": "the energy of the change from the bare film, against free HF and H2O at 0 K, in eV for each (O replaced by 2 F)", "methods_and_checks": ["Single points, in VASP unless another code is named, on r²SCAN+rVV10 structures that the learned potential PET-MAD searched, at 0 K with static nuclei. One-shot HSE06 is HSE06's energy and levels on r²SCAN+rVV10's orbitals, without self-consistency. It hasn't been checked against measurements. A search with twice the effort, from another seed, found a lower form, by over 0.02 J/m², in 3 of 34 films with an ending or moved ions that keep their phase. The largest gain was 0.09 J/m², or 8% of their mean surface energy. The records give the forms so found, but a film with no such start may have missed as much."], "members": [{"member": "n = 1", "note": "It has left its phase, as it was cut. The bare film that its change counts from is only metastable, 0.03 J/m² over one that has left the phase, in r²SCAN+rVV10.", "r²SCAN+rVV10": -2.764, "r²SCAN": -2.728, "PBEsol": -2.6, "LDA": -2.99, "one-shot HSE06": -2.686, "HSE06": -2.689}, {"member": "n = 2", "note": "A film that we count as having left this phase is 0.38 J/m² lower in r²SCAN+rVV10. Any faces with which it leaves its phase are passed over, so its faces needn't be those that it has at other thicknesses. The bare film that its change counts from is only metastable, 0.03 J/m² over one that has left the phase, in r²SCAN+rVV10.", "r²SCAN+rVV10": -2.047, "r²SCAN": -1.937, "PBEsol": -1.748, "LDA": -2.182, "one-shot HSE06": -1.713, "HSE06": -1.722}], "agreement": {"margin": 0.03, "all methods": {"on_each_member's_sign": {"agree": 2, "disagree": 0}, "on_each_pair's_order": {"agree": 1, "disagree": 0}}, "r²SCAN against r²SCAN+rVV10": {"on_each_member's_sign": {"agree": 2, "disagree": 0}, "on_each_pair's_order": {"agree": 1, "disagree": 0}, "mean_difference": 0.073, "mean_absolute_difference_as_percent_of_the_mean_size": 3.0, "mean_absolute_difference_in_changes_between_members_as_percent_of_their_mean_size": 10.3}, "PBEsol against r²SCAN+rVV10": {"on_each_member's_sign": {"agree": 2, "disagree": 0}, "on_each_pair's_order": {"agree": 1, "disagree": 0}, "mean_difference": 0.231, "mean_absolute_difference_as_percent_of_the_mean_size": 9.6, "mean_absolute_difference_in_changes_between_members_as_percent_of_their_mean_size": 18.8}, "LDA against r²SCAN+rVV10": {"on_each_member's_sign": {"agree": 2, "disagree": 0}, "on_each_pair's_order": {"agree": 1, "disagree": 0}, "mean_difference": -0.181, "mean_absolute_difference_as_percent_of_the_mean_size": 7.5, "mean_absolute_difference_in_changes_between_members_as_percent_of_their_mean_size": 12.7}, "one-shot HSE06 against r²SCAN+rVV10": {"on_each_member's_sign": {"agree": 2, "disagree": 0}, "on_each_pair's_order": {"agree": 1, "disagree": 0}, "mean_difference": 0.206, "mean_absolute_difference_as_percent_of_the_mean_size": 8.6, "mean_absolute_difference_in_changes_between_members_as_percent_of_their_mean_size": 35.7}, "HSE06 against r²SCAN+rVV10": {"on_each_member's_sign": {"agree": 2, "disagree": 0}, "on_each_pair's_order": {"agree": 1, "disagree": 0}, "mean_difference": 0.2, "mean_absolute_difference_as_percent_of_the_mean_size": 8.3, "mean_absolute_difference_in_changes_between_members_as_percent_of_their_mean_size": 34.9}}}]}